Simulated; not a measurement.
{"formula": "C28H34N4O2", "space_group": "P-1", "property": "electric field gradients and quadrupole couplings", "method": {"name": "r²SCAN+rVV10", "program": "dft", "known_error": "In our tests on 74 crystals, 83 quadrupole couplings of various elements lay typically 10% from the measured ones, and within 25% four times in five, though small ones can be far off."}, "notes": ["The gradients are for atoms at rest. Vzz is the tensor's principal value of largest size. A coupling is the size of eQVzz/h, for the isotope's tabulated quadrupole moment Q (Stone, IAEA, INDC(NDS)-0833, 2021). A site's number counts its element's sites in the structure's order.", "Our tests had no ²H, and no ¹⁴N in a molecule. Where water or a CH₃, NH₃ or NH₄ group turns, a measured coupling is an average, and can be far smaller."], "caution": "The crystal's structure or ground state is in some doubt; see the notes after the results.", "structure": {"cell": {"a": 5.09, "b": 10.008, "c": 11.589, "alpha": 100.52, "beta": 94.45, "gamma": 104.02}, "sites": [["C", "2i", 0.0037, 0.3832, 0.0498], ["C", "2i", 0.0241, 0.2617, 0.1043], ["C", "2i", 0.0793, 0.0348, 0.8515], ["C", "2i", 0.1063, 0.149, 0.7975], ["C", "2i", 0.1421, 0.214, 0.4522], ["C", "2i", 0.1505, 0.3862, 0.7014], ["C", "2i", 0.2263, 0.6169, 0.0245], ["C", "2i", 0.2287, 0.5007, 0.0736], ["C", "2i", 0.2379, 0.9406, 0.8259], ["C", "2i", 0.2201, 0.5233, 0.6583], ["C", "2i", 0.2926, 0.1746, 0.7155], ["C", "2i", 0.3902, 0.2833, 0.5448], ["C", "2i", 0.4236, 0.9638, 0.7447], ["C", "2i", 0.4499, 0.0774, 0.6899], ["H", "2i", -0.0209, 0.2667, 0.4659], ["H", "2i", -0.0259, 0.2171, 0.8185], ["H", "2i", 0.0669, 0.6679, 0.3274], ["H", "2i", 0.0599, 0.1033, 0.4551], ["H", "2i", 0.0711, 0.9821, 0.0881], ["H", "2i", 0.0885, 0.5879, 0.6938], ["H", "2i", 0.1935, 0.2188, 0.3631], ["H", "2i", 0.1723, 0.4109, 0.798], ["H", "2i", 0.1848, 0.5069, 0.5621], ["H", "2i", 0.3877, 0.7881, 0.8871], ["H", "2i", 0.402, 0.7078, 0.0462], ["H", "2i", 0.4042, 0.5, 0.1321], ["H", "2i", 0.4007, 0.9091, 0.3715], ["H", "2i", 0.4319, 0.5829, 0.6888], ["H", "2i", 0.4853, 0.3893, 0.5335], ["H", "2i", 0.4492, 0.1078, 0.2746], ["H", "2i", 0.4549, 0.7746, 0.4673], ["O", "2i", 0.2488, 0.2425, 0.1336], ["N", "2i", 0.216, 0.8227, 0.8791], ["N", "2i", 0.3264, 0.294, 0.6664]], "relaxed_in": "r²SCAN+rVV10", "starting_structure": "a measured one from the Crystallography Open Database"}, "values": {"sites": {"C1": {"Vzz_1e21_V_per_m2": 2.5, "asymmetry": 0.49}, "C2": {"Vzz_1e21_V_per_m2": 3.15, "asymmetry": 0.52}, "C3": {"Vzz_1e21_V_per_m2": 2.74, "asymmetry": 0.14}, "C4": {"Vzz_1e21_V_per_m2": 2.02, "asymmetry": 0.27}, "C5": {"Vzz_1e21_V_per_m2": 0.46, "asymmetry": 0.4}, "C6": {"Vzz_1e21_V_per_m2": 2.46, "asymmetry": 0.22}, "C7": {"Vzz_1e21_V_per_m2": 3.07, "asymmetry": 0.1}, "C8": {"Vzz_1e21_V_per_m2": 3.26, "asymmetry": 0.09}, "C9": {"Vzz_1e21_V_per_m2": -2.66, "asymmetry": 0.43}, "C10": {"Vzz_1e21_V_per_m2": 0.56, "asymmetry": 0.2}, "C11": {"Vzz_1e21_V_per_m2": -2.58, "asymmetry": 0.61}, "C12": {"Vzz_1e21_V_per_m2": 2.6, "asymmetry": 0.32}, "C13": {"Vzz_1e21_V_per_m2": 2.64, "asymmetry": 0.13}, "C14": {"Vzz_1e21_V_per_m2": 1.82, "asymmetry": 0.29}, "H1": {"Vzz_1e21_V_per_m2": 2.82, "asymmetry": 0.02, "isotope": "2H", "quadrupole_coupling_size_MHz": 0.195, "highest_NQR_line_MHz": 0.147}, "H2": {"Vzz_1e21_V_per_m2": 2.94, "asymmetry": 0.1, "isotope": "2H", "quadrupole_coupling_size_MHz": 0.203, "highest_NQR_line_MHz": 0.157}, "H3": {"Vzz_1e21_V_per_m2": 2.59, "asymmetry": 0.05, "isotope": "2H", "quadrupole_coupling_size_MHz": 0.179, "highest_NQR_line_MHz": 0.136}, "H4": {"Vzz_1e21_V_per_m2": 2.8, "asymmetry": 0.02, "isotope": "2H", "quadrupole_coupling_size_MHz": 0.194, "highest_NQR_line_MHz": 0.146}, "H5": {"Vzz_1e21_V_per_m2": 2.91, "asymmetry": 0.06, "isotope": "2H", "quadrupole_coupling_size_MHz": 0.201, "highest_NQR_line_MHz": 0.154}, "H6": {"Vzz_1e21_V_per_m2": 2.82, "asymmetry": 0.02, "isotope": "2H", "quadrupole_coupling_size_MHz": 0.195, "highest_NQR_line_MHz": 0.147}, "H7": {"Vzz_1e21_V_per_m2": 2.77, "asymmetry": 0.02, "isotope": "2H", "quadrupole_coupling_size_MHz": 0.192, "highest_NQR_line_MHz": 0.144}, "H8": {"Vzz_1e21_V_per_m2": 2.68, "asymmetry": 0.04, "isotope": "2H", "quadrupole_coupling_size_MHz": 0.185, "highest_NQR_line_MHz": 0.141}, "H9": {"Vzz_1e21_V_per_m2": 2.83, "asymmetry": 0.02, "isotope": "2H", "quadrupole_coupling_size_MHz": 0.196, "highest_NQR_line_MHz": 0.147}, "H10": {"Vzz_1e21_V_per_m2": 3.16, "asymmetry": 0.19, "isotope": "2H", "quadrupole_coupling_size_MHz": 0.218, "highest_NQR_line_MHz": 0.174}, "H11": {"Vzz_1e21_V_per_m2": 2.79, "asymmetry": 0.07, "isotope": "2H", "quadrupole_coupling_size_MHz": 0.193, "highest_NQR_line_MHz": 0.148}, "H12": {"Vzz_1e21_V_per_m2": 2.91, "asymmetry": 0.06, "isotope": "2H", "quadrupole_coupling_size_MHz": 0.201, "highest_NQR_line_MHz": 0.154}, "H13": {"Vzz_1e21_V_per_m2": 2.93, "asymmetry": 0.09, "isotope": "2H", "quadrupole_coupling_size_MHz": 0.202, "highest_NQR_line_MHz": 0.156}, "H14": {"Vzz_1e21_V_per_m2": 2.74, "asymmetry": 0.03, "isotope": "2H", "quadrupole_coupling_size_MHz": 0.189, "highest_NQR_line_MHz": 0.143}, "H15": {"Vzz_1e21_V_per_m2": 2.77, "asymmetry": 0.05, "isotope": "2H", "quadrupole_coupling_size_MHz": 0.191, "highest_NQR_line_MHz": 0.146}, "H16": {"Vzz_1e21_V_per_m2": 2.88, "asymmetry": 0.07, "isotope": "2H", "quadrupole_coupling_size_MHz": 0.199, "highest_NQR_line_MHz": 0.153}, "H17": {"Vzz_1e21_V_per_m2": 2.78, "asymmetry": 0.06, "isotope": "2H", "quadrupole_coupling_size_MHz": 0.192, "highest_NQR_line_MHz": 0.147}, "O": {"Vzz_1e21_V_per_m2": -14.9, "asymmetry": 0.36, "isotope": "17O", "quadrupole_coupling_size_MHz": 9.21, "highest_NQR_line_MHz": 2.7}, "N1": {"Vzz_1e21_V_per_m2": -6.92, "asymmetry": 0.33, "Vzz_axis": "at 85° to the line to its nearest atom, an H", "isotope": "14N", "quadrupole_coupling_size_MHz": 3.42, "highest_NQR_line_MHz": 2.85}, "N2": {"Vzz_1e21_V_per_m2": -11.0, "asymmetry": 0.01, "Vzz_axis": "at 79° to its shortest bond (to C)", "isotope": "14N", "quadrupole_coupling_size_MHz": 5.46, "highest_NQR_line_MHz": 4.11}}}, "ground_state": {"method": "r²SCAN+rVV10", "program": "dft", "energy_above_hull_meV_per_atom": 137, "magnetic_order": "none"}, "notes_on_the_results": {"notes": ["By Löwdin's projections, N1's p orbital along the axis of Vzz holds 1.58 electrons, and the two across it 1.24 each on average; N2's p orbital along the axis of Vzz holds 1.66 electrons, and the two across it 1.15 each on average. These counts move charge from anions to cations, so they compare only between sites with like neighbours, and to about 0.03 electron. In our tests such counts followed large changes of a gradient, but not always those of about 10%.", "The remaining notes are on the crystal's structure and ground state.", "In our tests on crystals of molecules, so narrow a gap in r²SCAN+rVV10 was typically 25 to 40% narrower than HSE06's, which may itself be too narrow."]}, "run_times": {"this_property": ["r²SCAN+rVV10 single point with electric field gradients (68 atoms, 84 k-points): 24 s on 16 vCPUs (AMD EPYC).", "r²SCAN+rVV10 single point (68 atoms, 84 k-points): 53 s on 16 vCPUs (AMD EPYC).", "Together these used 21 vCPU-minutes."]}}